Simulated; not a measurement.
{"formula": "Fr2MnV2O6Br2", "space_group": "Cmm2", "property": "altermagnetism and spin splitting", "method": {"name": "r²SCAN+U (U = 1.7 eV on Mn and 1 eV on V)", "program": "dft", "known_error": "Its classing of a given order agreed with a second analysis for all 137 antiferromagnets in our tests, so it is as sure as the calculated order and structure."}, "notes": ["The values leave out spin–orbit coupling.", "The remaining notes are on the crystal's structure and ground state.", "Nearly all the compounds of Fr from which the hull is built are copies of like elements' compounds, so a missing competing phase is likelier than usual.", "In our tests on oxides of divalent Mn or Ni, the gap in r²SCAN with a U was mostly too narrow, by up to 1.8 eV.", "r²SCAN+U can choose the wrong magnetic order, or give one to a crystal that really has none."], "structure": {"cell": {"a": 5.682, "b": 17.74, "c": 5.965}, "sites": [["Fr", "4e", 0, 0.3655, 0], ["Mn", "2a", 0, 0, 0.4853], ["V", "4e", 0, 0.1993, 0.4911], ["O", "4c", 0.25, 0.25, 0.3857], ["O", "4e", 0, 0.1106, 0.3956], ["O", "4e", 0, 0.2004, 0.7621], ["Br", "2a", 0, 0, 0.9194], ["Br", "2b", 0, 0.5, 0.477]], "relaxed_in": "r²SCAN+U (U = 1.7 eV on Mn and 1 eV on V)", "starting_structure": "a guess, made by putting other elements into another crystal's structure, with its cell estimated from like compounds, by learned potentials and a fit to DFT's volumes"}, "values": {"is_altermagnet": false, "largest_spin_moment_within_a_sphere_μB": 4.06}, "ground_state": {"method": "r²SCAN+U", "program": "dft", "energy_above_hull_meV_per_atom": 13, "magnetic_order": "antiferromagnetic"}, "notes_on_the_results": {"notes": ["In the calculated order, spins are opposed in all of the Mn–Mn pairs at 5.68 Å and in all at 5.96 Å. The real crystal's pattern can be another.", "It isn't an altermagnet, since a translation takes one spin's atoms to the other's, which makes the two spins' bands the same at every k-point. None of the orders that were searched is one."]}}